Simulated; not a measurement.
{"formula": "DyCoH6", "space_group": "R-3m", "property": "relaxed structure and formation energy", "method": {"name": "r²SCAN", "program": "our DFT code", "known_error": "On compounds of trivalent lanthanides with 4f in the core in our tests, it missed measured volumes by 1.5% and five formation enthalpies by 0.1 eV per atom on average. Its competing phases and elements may have used any of our builds. Put on one zero, their energies agreed within 0.13 meV per atom in nine of ten, but about one magnetic run in fifty ended in another state."}, "notes": ["A learned potential took the relaxation's first steps, and DFT finished it. No distortion of lower symmetry was looked for, except any that an order of spins or orbitals brings, so the crystal may be unstable against one.", "The hull is built from a list of measured and predicted phases of these elements, in the same method. Most of those were relaxed by a learned potential and then loosely by DFT, which in a few left the potential's cell as it was.", "The formation energy leaves out zero-point energy, which matters with so much hydrogen.", "Our list of phases has no other structure of this formula, so none was compared.", "Dy is calculated as trivalent, with its 4f electrons held in the core, so their moment and levels are left out. Its PAW file is pslibrary's, regenerated with an added f projector that was set by agreement with VASP.", "Holding 4f in the core leaves false steps in formation energy from one lanthanide to the next. The energy above the hull mostly cancels these steps. A frozen 4f shell overstates the lanthanides' contraction. In our r²SCAN tests against measured cells, insulators' volumes were typically 2% too large with Pr or Nd and 1 to 2% too small with Dy to Tm, against 0.5% too large with Y, La or Lu.", "The gap in r²SCAN is typically 20 to 30% too narrow, by our tests."], "values": {"formation_energy_eV_per_atom": -0.411, "energy_above_hull_meV_per_atom": 0, "band_gap_eV": 1.86, "gap_is_direct": false, "least_direct_gap_eV": 2.35, "density_g_per_cm3": 6.49, "volume_Å3_per_atom": 7.28, "magnetic_order_without_4f_moments": "none", "dimensions_of_bonding": 3, "is_polar": false, "nearest_neighbours_Å": {"Co–H": 1.5, "Dy–H": 2.36}, "neighbours": {"Dy": "12 H at 2.36 Å and 6 Co at 3.08 Å", "Co": "6 H at 1.50 Å and 6 Dy at 3.08 Å [CoH₆ octahedron]", "H": "1 Co at 1.50 Å and 2 Dy at 2.36 Å"}, "lowest_mixture_of_other_formulas": [{"formula": "DyCoH4", "space_group": "Cmcm", "share_of_atoms": 0.75, "formation_energy_eV_per_atom": -0.543, "structure_is_from": "Alexandria"}, {"formula": "H2", "share_of_atoms": 0.25}], "energy_above_that_mixture_meV_per_atom": -4}, "structure": {"cell": {"a": 4.279, "c": 11.014}, "sites": [["Dy", "3a", 0, 0, 0], ["Co", "3b", 0, 0, 0.5], ["H", "18h", 0.1645, 0.8355, 0.242]], "relaxed_in": "r²SCAN", "before_relaxation": {"source": "a calculated one from the Alexandria database", "space_group": "R-3m", "cell": {"a": 4.272, "c": 10.899}, "sites": [["Dy", "3a", 0, 0, 0], ["Co", "3b", 0, 0, 0.5], ["H", "18h", 0.161, 0.839, 0.2425]]}}, "notes_on_the_results": {"notes": ["Through its 12 H, Dy shares edges with 6 Dy and 6 Co. Through its 6 H, Co shares edges with 6 Dy.", "The formation energy is relative to hcp Dy (taken without spin, though weak 5d moments would lower that metal by about 20 meV per atom in r²SCAN with 4f frozen), ferromagnetic fcc Co (lower in r²SCAN than its usual form) and H₂ molecules.", "The relaxed crystal is itself among the listed phases, one from Alexandria.", "No moments survive from a start with parallel spins.", "The band gap is indirect, from Γ to the zone-boundary point k = (0, 0.5, 1). The least direct gap lies at a point near k = (0, 0.38, 0.75). Here k is in the reciprocal axes of the conventional cell."]}, "run_times": {"relaxation_and_ground_state": ["The learned potential PET-OMat, first guess at the structure, which DFT may not use (8 atoms): 12 s on 4 vCPUs (AMD EPYC).", "Our DFT code, r²SCAN single point, 2 runs (8 atoms): 8 s (9×9×9 k-mesh) and 9 s (196 k-points, spin-polarised) on 4 vCPUs (Intel Xeon).", "Our DFT code, r²SCAN relaxation (8 atoms, 196 k-points, 8 steps): 15 s on 4 vCPUs (Intel Xeon).", "Our DFT code, r²SCAN single point with band energies, 2 runs (8 atoms, 162 k-points): 7 s (bands at 21 k-points) and 8 s (bands at 112 k-points) on 4 vCPUs (Intel Xeon).", "Together these used 3.9 vCPU-minutes."]}}